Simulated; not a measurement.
{"material": "amorphous Al₂Sn₂O₇ on 3C-SiC", "family": "amorphous insulators on silicon, germanium and other cubic channels", "design": {"channel": "3C-SiC", "host": "Sn", "guest": "Al", "share": 0.5, "nitrogen": 0}, "what": "one cell of amorphous Al₂Sn₂O₇", "formula": "Al22Sn22O77", "method": "Quenched from the melt with the learned potential PET-MAD, which also gave the vibrations, and relaxed with its cell in r²SCAN (our DFT code). The gap with vibrations is from one snapshot, so its difference from the gap at rest is noisy. A gap is at Γ. It passes over one filled level for every 20 anions, and up to as many empty ones that are spread over fewer than ten atoms. The optical permittivity is from r²SCAN in VASP.", "check_against_measurements": {"summary": "This method failed its check, against internal photoemission from one group on 12 channels and photoemission from seven groups on silicon. Between channels, a change in the insulator's conduction edge over the channel's valence edge was 0.68 eV off (root mean square), where 0.5 was allowed and predicting no change gives 0.70. A change of insulator was 0.69 eV off for electrons, against 0.64, and 0.87 for holes, against 0.92. Without silica, both were about twice as far off as predicting no change. Against internal photoemission, the conduction edges of insulators other than silica lay 0.5 eV too low on silicon, on average, and 0.5 eV too high on germanium. Barriers for holes were 0.7 eV too high on average, and Al₂O₃'s and HfO₂'s on silicon 0.9 to 2.3 eV too high. Nine of the alloy channels weren't compared, SiGe among them. The channel's gap, which the barrier for electrons subtracts, is unchecked, as are the density, the permittivity and the bonds.", "properties": {}}, "caveats": ["By our own rule, a cell is partly crystallised if its cations' strongest Bragg peak is over half a perfect crystal's. Glassy ones have 0.15 to 0.4 of it, and some lie between.", "The hybrid's gaps of these glasses can miss those of real films by about 2 eV either way. Silica's is 9.9 eV against a measured 8.9 (Afanas'ev and Stesmans, 2000)."], "quench_ps": 14.1, "partly_crystallised": false, "density_g_cm3": 4.66, "optical_permittivity_zz": 3.33, "gap_ev": {"r2scan": 2.077, "hse06": 3.131, "dielectric_dependent_pbe0": 4.363, "dielectric_dependent_pbe0_with_vibrations": 4.138}, "cations": {"Al": {"anions_around": 4.636, "median_bond_angstrom": 1.809}, "Sn": {"anions_around": 5.455, "median_bond_angstrom": 2.047}}, "largest_force_left_ev_angstrom": 0.055, "structure_from_learned_potential": {"lattice_angstrom": [[11.66, 0.0, 0.0], [0.0, 11.66, 0.0], [0.0, 0.0, 11.66]], "sites_fractional": [["O", 0.2215, 0.8953, 0.3744], ["O", 0.2454, 0.5852, 0.0009], ["O", 0.1312, 0.4455, 0.5651], ["O", 0.6232, 0.2903, 0.7723], ["Al", 0.8796, 0.8947, 0.0808], ["O", 0.4976, 0.8987, 0.5055], ["Al", 0.9665, 0.3837, 0.4635], ["O", 0.3414, 0.9195, 0.0535], ["Al", 0.3513, 0.6728, 0.4793], ["O", 0.6873, 0.6397, 0.553], ["O", 0.6446, 0.7586, 0.3665], ["O", 0.7375, 0.9423, 0.0796], ["Sn", 0.646, 0.6282, 0.9279], ["O", 0.8253, 0.3639, 0.3952], ["Al", 0.5334, 0.1998, 0.1561], ["O", 0.4144, 0.757, 0.3621], ["Al", 0.5809, 0.768, 0.5104], ["Al", 0.5376, 0.9424, 0.6464], ["Al", 0.1549, 0.2797, 0.5625], ["Al", 0.8444, 0.3077, 0.2561], ["Sn", 0.9067, 0.7375, 0.8692], ["O", 0.9813, 0.2692, 0.2182], ["Sn", 0.6951, 0.3542, 0.0235], ["Sn", 0.2342, 0.9198, 0.2003], ["O", 0.8626, 0.626, 0.7393], ["Al", 0.2818, 0.8529, 0.7038], ["Sn", 0.0154, 0.1123, 0.2499], ["O", 0.0521, 0.7185, 0.6161], ["Al", 0.4665, 0.9892, 0.1315], ["O", 0.3402, 0.5141, 0.4993], ["O", 0.4412, 0.2665, 0.2824], ["Sn", 0.3079, 0.4446, 0.6549], ["O", 0.8345, 0.5758, 0.975], ["O", 0.5884, 0.464, 0.9356], ["O", 0.6365, 0.4328, 0.5643], ["O", 0.8073, 0.6064, 0.3288], ["Sn", 0.1593, 0.4802, 0.0971], ["Al", 0.7561, 0.7277, 0.6689], ["O", 0.6462, 0.835, 0.6372], ["O", 0.0449, 0.6264, 0.8675], ["O", 0.1702, 0.1283, 0.5849], ["O", 0.1646, 0.0725, 0.1935], ["Sn", 0.7605, 0.5095, 0.4695], ["Sn", 0.6057, 0.1279, 0.8605], ["O", 0.8571, 0.8403, 0.7407], ["O", 0.4879, 0.5501, 0.265], ["O", 0.7736, 0.1739, 0.2724], ["O", 0.0522, 0.9317, 0.5592], ["O", 0.541, 0.9754, 0.9473], ["O", 0.0506, 0.3888, 0.0149], ["O", 0.4626, 0.4757, 0.7286], ["Al", 0.3325, 0.225, 0.9889], ["Sn", 0.1715, 0.13, 0.7619], ["O", 0.8743, 0.7686, 0.1801], ["O", 0.9578, 0.0821, 0.4078], ["O", 0.6157, 0.1561, 0.4601], ["O", 0.6417, 0.1921, 0.0207], ["O", 0.7645, 0.0864, 0.8275], ["O", 0.2735, 0.7625, 0.8326], ["O", 0.9697, 0.8459, 0.9774], ["Sn", 0.536, 0.7101, 0.2412], ["Sn", 0.1939, 0.4822, 0.4022], ["O", 0.4146, 0.1366, 0.0843], ["O", 0.563, 0.35, 0.1372], ["Sn", 0.7801, 0.1043, 0.4474], ["O", 0.307, 0.3567, 0.0704], ["Al", 0.1997, 0.635, 0.8698], ["O", 0.6621, 0.6342, 0.1158], ["O", 0.0105, 0.2558, 0.5248], ["O", 0.739, 0.7741, 0.9336], ["O", 0.4809, 0.6625, 0.5642], ["O", 0.7829, 0.2151, 0.6014], ["O", 0.2145, 0.5578, 0.7404], ["O", 0.3887, 0.9656, 0.2595], ["O", 0.6418, 0.6301, 0.7576], ["O", 0.5463, 0.8475, 0.1414], ["Al", 0.5696, 0.5603, 0.6395], ["Sn", 0.1253, 0.7953, 0.4772], ["Al", 0.9219, 0.8791, 0.6127], ["Sn", 0.819, 0.7901, 0.3613], ["O", 0.2353, 0.2969, 0.6949], ["O", 0.8189, 0.338, 0.9151], ["O", 0.1423, 0.7932, 0.1497], ["Al", 0.3787, 0.922, 0.4077], ["Sn", 0.8289, 0.5862, 0.1546], ["O", 0.2417, 0.3054, 0.4354], ["Al", 0.739, 0.0352, 0.2047], ["O", 0.4461, 0.2947, 0.5722], ["O", 0.911, 0.4997, 0.546], ["Al", 0.0244, 0.0893, 0.5543], ["O", 0.8557, 0.0195, 0.5889], ["O", 0.9984, 0.1199, 0.7181], ["O", 0.0406, 0.447, 0.3505], ["Al", 0.0296, 0.7277, 0.2131], ["Sn", 0.024, 0.5607, 0.6709], ["O", 0.0106, 0.5881, 0.1564], ["Al", 0.6317, 0.8597, 0.0087], ["O", 0.5218, 0.748, 0.9491], ["O", 0.5607, 0.084, 0.6955], ["Sn", 0.4129, 0.4171, 0.1957], ["O", 0.2817, 0.7897, 0.568], ["O", 0.7919, 0.4127, 0.1579], ["O", 0.3589, 0.0581, 0.471], ["O", 0.9983, 0.7757, 0.3543], ["Sn", 0.6117, 0.2525, 0.6037], ["O", 0.5875, 0.0664, 0.1992], ["O", 0.2562, 0.4857, 0.2398], ["O", 0.2196, 0.97, 0.7674], ["Al", 0.5146, 0.3763, 0.8308], ["O", 0.4291, 0.8867, 0.7388], ["Sn", 0.9429, 0.451, 0.9032], ["Al", 0.8455, 0.1215, 0.711], ["O", 0.9067, 0.0142, 0.1672], ["O", 0.2145, 0.173, 0.9164], ["O", 0.2059, 0.6555, 0.4094], ["Sn", 0.3884, 0.212, 0.4355], ["O", 0.8412, 0.7845, 0.5286], ["O", 0.4433, 0.2597, 0.8896], ["O", 0.9999, 0.415, 0.7533], ["O", 0.7637, 0.9576, 0.3413], ["Sn", 0.3986, 0.8594, 0.9071]]}, "structure_after_r2scan": {"lattice_angstrom": [[11.785, 0.287, 0.039], [0.287, 11.558, 0.036], [0.039, 0.036, 11.615]], "sites_fractional": [["O", 0.2188, 0.9029, 0.3762], ["O", 0.2411, 0.5845, 0.9982], ["O", 0.1299, 0.4458, 0.5603], ["O", 0.6272, 0.2901, 0.7801], ["Al", 0.8734, 0.8938, 0.0815], ["O", 0.4928, 0.9025, 0.5078], ["Al", 0.9792, 0.389, 0.4563], ["O", 0.3411, 0.92, 0.053], ["Al", 0.3525, 0.6738, 0.4823], ["O", 0.6864, 0.6397, 0.5558], ["O", 0.6425, 0.7594, 0.3679], ["O", 0.7318, 0.9431, 0.0806], ["Sn", 0.6539, 0.6275, 0.9295], ["O", 0.8346, 0.3662, 0.3975], ["Al", 0.5308, 0.2013, 0.1521], ["O", 0.4139, 0.7599, 0.3652], ["Al", 0.5782, 0.7686, 0.5131], ["Al", 0.5323, 0.9473, 0.6478], ["Al", 0.1661, 0.2758, 0.5582], ["Al", 0.8362, 0.3046, 0.2605], ["Sn", 0.9085, 0.737, 0.8677], ["O", 0.9705, 0.2636, 0.2158], ["Sn", 0.6982, 0.3479, 0.0258], ["Sn", 0.2342, 0.9155, 0.2], ["O", 0.8636, 0.6243, 0.7399], ["Al", 0.28, 0.8531, 0.7061], ["Sn", 0.0072, 0.1048, 0.249], ["O", 0.0451, 0.7228, 0.6101], ["Al", 0.4622, 0.9917, 0.1339], ["O", 0.3444, 0.5153, 0.5003], ["O", 0.4453, 0.2732, 0.2789], ["Sn", 0.3208, 0.4334, 0.6521], ["O", 0.8417, 0.5719, 0.9755], ["O", 0.5959, 0.4656, 0.9378], ["O", 0.6398, 0.4333, 0.5679], ["O", 0.8101, 0.6046, 0.331], ["Sn", 0.1582, 0.4823, 0.0975], ["Al", 0.7563, 0.7285, 0.669], ["O", 0.6402, 0.8348, 0.6413], ["O", 0.0538, 0.6361, 0.8498], ["O", 0.1726, 0.122, 0.5887], ["O", 0.1524, 0.0655, 0.1824], ["Sn", 0.7656, 0.5087, 0.4757], ["Sn", 0.6058, 0.1242, 0.863], ["O", 0.857, 0.8406, 0.7398], ["O", 0.4866, 0.5548, 0.2545], ["O", 0.761, 0.1763, 0.2765], ["O", 0.0455, 0.9347, 0.5553], ["O", 0.5397, 0.9754, 0.944], ["O", 0.0557, 0.387, 0.0175], ["O", 0.4669, 0.4787, 0.732], ["Al", 0.3313, 0.2282, 0.9847], ["Sn", 0.1648, 0.1267, 0.7627], ["O", 0.871, 0.7683, 0.1827], ["O", 0.9493, 0.0852, 0.4101], ["O", 0.6043, 0.1657, 0.4638], ["O", 0.6446, 0.1866, 0.0234], ["O", 0.764, 0.0807, 0.8285], ["O", 0.2871, 0.7555, 0.8305], ["O", 0.9665, 0.8403, 0.9813], ["Sn", 0.5361, 0.7131, 0.2431], ["Sn", 0.2011, 0.4839, 0.4031], ["O", 0.4143, 0.1389, 0.082], ["O", 0.5584, 0.351, 0.1284], ["Sn", 0.7729, 0.1004, 0.4495], ["O", 0.3045, 0.3585, 0.0696], ["Al", 0.2057, 0.6332, 0.8622], ["O", 0.6679, 0.638, 0.1167], ["O", 0.0247, 0.2561, 0.5137], ["O", 0.7398, 0.774, 0.9323], ["O", 0.4809, 0.6646, 0.5671], ["O", 0.7793, 0.2113, 0.598], ["O", 0.2224, 0.5518, 0.7346], ["O", 0.3827, 0.9669, 0.2591], ["O", 0.6449, 0.6279, 0.7601], ["O", 0.5456, 0.85, 0.1422], ["Al", 0.5713, 0.5623, 0.6446], ["Sn", 0.1254, 0.7988, 0.4746], ["Al", 0.9238, 0.8694, 0.6092], ["Sn", 0.8161, 0.7874, 0.3625], ["O", 0.2388, 0.2925, 0.6931], ["O", 0.8257, 0.327, 0.9216], ["O", 0.1454, 0.7879, 0.1572], ["Al", 0.3747, 0.9272, 0.409], ["Sn", 0.8319, 0.5843, 0.1563], ["O", 0.2581, 0.3077, 0.4384], ["Al", 0.7313, 0.0364, 0.2062], ["O", 0.4468, 0.3021, 0.5789], ["O", 0.917, 0.5012, 0.5452], ["Al", 0.0287, 0.0945, 0.5501], ["O", 0.8383, 0.0067, 0.588], ["O", 0.9908, 0.118, 0.7094], ["O", 0.0538, 0.4468, 0.3418], ["Al", 0.0277, 0.7297, 0.2128], ["Sn", 0.0289, 0.5614, 0.6717], ["O", 0.0111, 0.5901, 0.1544], ["Al", 0.6314, 0.8597, 0.0102], ["O", 0.5256, 0.7479, 0.9516], ["O", 0.5598, 0.0883, 0.6967], ["Sn", 0.4116, 0.4237, 0.1888], ["O", 0.278, 0.7909, 0.5702], ["O", 0.7851, 0.4126, 0.1611], ["O", 0.3549, 0.0682, 0.4658], ["O", 0.9962, 0.7795, 0.3543], ["Sn", 0.6124, 0.2585, 0.6111], ["O", 0.5804, 0.0664, 0.2038], ["O", 0.2584, 0.4938, 0.238], ["O", 0.2006, 0.961, 0.7742], ["Al", 0.5182, 0.3814, 0.8384], ["O", 0.4209, 0.9, 0.7394], ["Sn", 0.9436, 0.4381, 0.9044], ["Al", 0.8405, 0.1084, 0.707], ["O", 0.897, 0.012, 0.17], ["O", 0.2183, 0.1724, 0.9122], ["O", 0.2096, 0.6583, 0.4097], ["Sn", 0.4117, 0.2138, 0.4353], ["O", 0.8368, 0.7794, 0.5295], ["O", 0.4445, 0.2655, 0.8908], ["O", 0.0076, 0.413, 0.755], ["O", 0.7571, 0.9576, 0.3437], ["Sn", 0.4004, 0.8588, 0.9066]]}, "run_times": ["r²SCAN and HSE06 on the channel's crystal in our DFT code (8 atoms): 9 s on 16 vCPUs (AMD EPYC).", "melt, quench and vibrations of the glass with PET-MAD, 6 runs (121 atoms): 2,527 to 3,013 s each on 4 vCPUs (AMD EPYC).", "r²SCAN relaxation of the glass in our DFT code, 6 runs (121 atoms): 102 to 208 s each on 16 vCPUs (AMD EPYC, Intel Xeon).", "levels of the glass in our DFT code, once with HSE06 and twice with dielectric-dependent PBE0, 6 runs (121 atoms): 276 to 430 s each on 16 vCPUs (AMD EPYC, Intel Xeon).", "melt and quench of the insulator on the channel with PET-MAD, 10 runs (238 atoms): 495 to 1,336 s each on 16 vCPUs (AMD EPYC, Intel Xeon).", "r²SCAN relaxation of the stack in our DFT code, 10 runs (238 atoms): 74 to 360 s each on 16 vCPUs (AMD EPYC, Intel Xeon)."]}